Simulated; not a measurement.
{"formula": "SnNb3Se6", "space_group": "P6_322", "property": "optical response and colour of a metal", "method": {"name": "r²SCAN", "program": "dft", "known_error": "In our tests on 21 metals, its reflectance near 633 nm missed the measured one by 4 percentage points in the median, but by 19 to 28 in copper, TiN and AuAl₂, and in an earlier test by 38 in VN."}, "notes": ["The spectrum is that of independent particles, without local fields or spin–orbit coupling. The free electrons' damping isn't calculated, but taken as 0.1 eV. The transitions between bands are smeared by 0.1 eV, and their lifetimes, which would smooth peaks and dips, are left out.", "A reflectance is a flat surface's at normal incidence, and the colour is that of its mirror reflection in daylight. They and ε are means over polarisations. The film is free-standing and has that mean ε, and the sunlight is AM1.5G. The sphere is far smaller than the wavelength, and a value for a range is a mean over photon energy.", "The lowest plasmon is taken as the first energy at which ε₁ rises through zero with an ε₂ under 2, or under 5 if that zero is sharp. The strongest peak of energy loss can lie far higher. Over 8 eV ε₁ often grazes zero, so the plasmon can be many eV wide, and another zero could have counted. Its energy hasn't been tested against measurement."], "structure": {"cell": {"a": 6.073, "c": 15.059}, "sites": [["Sn", "2c", "1/3", "2/3", 0.25], ["Nb", "2a", 0, 0, 0], ["Nb", "4f", "1/3", "2/3", 0.4998], ["Se", "12i", 0.0033, 0.3334, 0.6096]], "relaxed_in": "r²SCAN", "starting_structure": "a guess, made by putting other elements into another crystal's structure, and relaxing or resizing it with learned potentials"}, "values": {"unscreened_plasma_energy_of_free_electrons_eV": 2.05, "least_unscreened_plasma_energy_over_polarisations_eV": 0.69, "polarisation_of_plasmon_and_onset": "across c", "lowest_plasmon_eV": 19.64, "interband_onset_eV": null, "reflectance_percent": {"450 nm": 42, "550 nm": 37, "633 nm": 38, "650 nm": 39}, "permittivity_at_633_nm": {"ε1": 12, "ε2": 9.7}, "interband_ε2": {"0.5 eV": 1.9, "0.75 eV": 1.7, "1 eV": 1.8, "1.25 eV": 1.6, "1.5 eV": 4.3, "2 eV": 9.5, "3 eV": 13, "5 eV": 11}, "colour_CIELAB": {"L*": 68, "a*": 2, "b*": -5, "C*": 5}, "sunlight_absorbed_by_an_opaque_piece_percent": 64, "daylight_through_a_10_nm_film_percent": 38, "width_of_hyperbolic_range_eV": 0.13, "absorption_of_a_small_sphere_in_water_um2_per_um3": {"400 to 700 nm": 8.9, "700 to 1350 nm": 1.7}, "mean_interband_ε2_from_800_to_2500_nm": 2.1}, "ground_state": {"method": "r²SCAN", "program": "dft", "energy_above_hull_meV_per_atom": 0, "magnetic_order": "none"}, "notes_on_the_results": {"notes": ["The free electrons' plasma energy is 2.05 eV (2.5 across c and 0.7 along c). The plasmon is given for light polarised across c, where the crystal conducts best. That polarisation's ε₁ first rises through zero at 0.68 eV, but with an ε₂ of 3.8 that is too damped to count as a plasmon. With such a loss a zero counts only if its width is under a fifth of its energy, and this one's width is 0.21 eV, which depends on the assumed damping. The lowest zero that is sharp, or has little loss, is the plasmon at 19.64 eV.", "Up to 8 eV, the mean ε₂ of the transitions between bands has local peaks of 14 at 2.8 eV and 15 at 4.3 eV. For light polarised across c, the ε₂ of the transitions between bands is already over 1 at 0.3 eV, the lowest energy that is looked at, so no onset is given. But it falls under 1 higher up. Counting only energies below 5 eV, it stays there longest from 0.85 eV, and that stretch ends at 1.28 eV. A clear window, in which it stays under 1 just above the plasmon, is looked for only where the plasmon lies under 5 eV.", "At 633 nm, depending on the polarisation, it reflects 40% across c and 35% along c, a contrast of 5 points.", "Between 0.5 and 5 eV, a small sphere of it in water absorbs with its most prominent peak at 0.62 eV, where its cross-section for each volume is 9.5 μm² per μm³ and ε is −2.5 + 4.5i for the polarisation that absorbs most. By 5 eV that cross-section has risen further, to 46. The sphere's plasmon needs ε₁ near −3.5 and a small ε₂.", "From 0.44 eV to 0.57 eV the crystal is hyperbolic: ε₁ is negative for one polarisation and positive for another, and in both larger in size than ε₂. The loss matters least at 0.47 eV, where ε is −14 + 7.8i across c and 6.0 + 3.2i along c. Its lower end is set by the positive ε₁, and just beyond it ε is 4.8 + 5.4i along c. Its upper end is set by the negative ε₁, and just beyond it ε is −4.7 + 4.9i across c."]}, "run_times": {"this_property": ["r²SCAN single point with independent-particle optics (20 atoms, 147 k-points, 314 bands, k·p interpolation between the k-points): 5.2 min on 4 vCPUs (Intel Xeon)."]}}